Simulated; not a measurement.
{"material": "Fm-3m Pt(100) on P6₃/mmc PdTe(10-10)", "family": "joints between two conductors", "design": {"substrate": "PdTe", "film": "Pt", "fit": 1}, "method": "One abrupt interface between two stoichiometric slabs in vacuum, at 0 K, with the film strained to the substrate. Indices are on the axes of each space group's standard setting. Each crystal was relaxed beforehand in r²SCAN+rVV10 in VASP. The learned potential PET-MAD ranked its faces and endings, and with D3 chose the arrangement, and but for magnetic metals and some other magnets set the film's thinning and inner displacements and each slab's far face, which DFT holds as they are. r²SCAN+rVV10 in our DFT code (PAW, 480 eV, dipole correction) relaxed up to 6 Å on each side of the interface, and the same atoms of each slab alone, for up to three pairs of endings. The values are those of the pair with the highest work of separation less the cost of its two cuts, which is the potential's less what the bare slabs gain in DFT.", "check_against_measurements": {"summary": "The works were compared with published values for 30 pairs. The 6 pairs of solid elements, whose values rest on estimated surface energies, were 0.27 J/m² off (root mean square), but the 24 of a metal on a carbide, nitride or boride, mostly measured as liquid drops and then raised by 28% (the median by which the solid metals' calculated surface energies exceed their liquids' measured surface tensions), were 1.3 J/m² too high on average, and their differences hardly beat predicting none (1.15 against 1.26 J/m²). The work functions of 41 faces, nearly all of elements, were 0.31 eV off, and 0.11 eV too low on average. Works between other compounds, and the distance, are unchecked. About a fifth of the library was added after this comparison: most of its magnets, ordered alloys and semimetals, every crystal of over 24 atoms, and those with Pr, Nd or a noble gas.", "properties": {"work of separation": {"bar": "missed, with an error in a change of 1.18 J/m², against a bar of 0.45 and 1.44 for predicting no change", "least_change_taken_as_resolved": "1.45 J/m²"}, "contact potential": {"bar": "missed, with an error in a change of 0.41 eV, against a bar of 0.30 and 0.82 for predicting no change", "least_change_taken_as_resolved": "0.45 eV"}}}, "warnings": ["Nothing tests how far the two crystals would react in time, or whether this interface could be grown. Other faces, endings or oxygen contents can give very different values."], "substrate": {"formula": "PdTe", "space_group": "P6_3/mmc", "lattice_lengths_A": [4.17, 4.17, 5.708], "face": "(10-10)", "cells_in_the_ending": 1, "outer_planes_before_relaxing": "Te, Pd₂ at 1.2 Å, Te at 2.4 Å", "on_the_relaxed_bare_face": "each element's outermost atom lies at a depth of 0.0 Å for Te and 1.2 Å for Pd", "bare_work_function_eV": 4.96}, "film": {"formula": "Pt", "space_group": "Fm-3m", "lattice_lengths_A": [3.935, 3.935, 3.935], "face": "(100)", "cells_in_the_ending": 1, "outer_planes_before_relaxing": "Pt, Pt at 2.0 Å", "note": "The lattice lengths are the unstrained crystal's, and the bare levels the strained film's.", "bare_work_function_eV": 5.81}, "fit": "6 cells of Pt(100) on 2 of PdTe(10-10), with [011] along [0001], in 47.6 Å² and 68 atoms; the film is strained by +2.6% and −0.1% in the plane and −2.1% along its normal", "values": {"work_of_separation_J_per_m2": 2.7, "shortest_distance_across_A": 2.53, "contact_potential_eV": 0.85}, "standard_errors": {}, "definitions": {"work_of_separation_J_per_m2": "The energy to part the interface into two relaxed slabs, with the film still strained.", "shortest_distance_across_A": "The shortest distance between an atom of the substrate and one of the film.", "contact_potential_eV": "The film's work function less the substrate's, on the bare faces that join."}, "search": ["the learned potential PET-MAD, with D3's dispersion, relaxed 32 placings, and has a work of separation of 2.50 J/m² for this one", "PdTe ends, before relaxing and in one cell of its face, in Te, Pd₂ at 1.2 Å, Te at 2.4 Å"], "other_endings": [], "bonding": "shortest distance across 2.53 Å (Pt–Te, the film's atom first); contacts within 1.17 times their covalent radii and 0.7 Å of both atoms' shortest: Pt–Te 12.6 per nm² at 2.53–2.64 Å, Pt–Pd 8.4 per nm² at 2.92–2.93 Å", "structure": {"cell_A": [[0.0, 5.708, 0.0], [-8.34, 0.0, 0.0], [0.0, 0.0, 38.4]], "symbols": "Te Pd Pd Te Te Pd Pd Te Te Pd Pd Te Te Pd Pd Te Te Pd Pd Te Te Pd Pd Te Te Pd Pd Te Te Pd Pd Te Pt Pt Pt Pt Pt Pt Pt Pt Pt Pt Pt Pt Pt Pt Pt Pt Pt Pt Pt Pt Pt Pt Pt Pt Pt Pt Pt Pt Pt Pt Pt Pt Pt Pt Pt Pt", "substrate_atoms": 32, "positions_from_the_learned_potential_A": [[-4.16, 1.41, 7.02], [-2.08, 0.01, 8.23], [-2.08, 2.82, 8.22], [-8.34, 4.27, 9.24], [-2.08, 1.42, 10.62], [-4.17, 5.69, 11.75], [-4.17, 2.86, 11.75], [-2.08, 4.28, 12.95], [-4.17, 1.43, 14.15], [-2.09, 0.0, 15.35], [-2.09, 2.86, 15.35], [-8.34, 4.28, 16.53], [-2.1, 1.42, 17.72], [-4.2, 0.02, 18.93], [-4.21, 2.84, 18.92], [-2.1, 4.28, 19.81], [-8.33, 1.41, 7.02], [-6.25, 0.01, 8.23], [-6.25, 2.82, 8.22], [-4.16, 4.27, 9.24], [-6.25, 1.42, 10.62], [-8.34, 5.69, 11.75], [-0.0, 2.86, 11.75], [-6.26, 4.28, 12.95], [-8.34, 1.43, 14.15], [-6.26, 0.01, 15.37], [-6.26, 2.85, 15.37], [-4.18, 4.28, 16.53], [-6.27, 1.42, 17.78], [-8.34, 0.01, 18.92], [-8.34, 2.84, 18.91], [-6.28, 4.28, 20.12], [-3.51, 1.42, 31.38], [-4.9, 5.7, 29.5], [-3.51, 1.42, 27.58], [-4.9, 5.7, 25.66], [-3.53, 1.42, 23.75], [-4.85, 0.08, 21.74], [-0.73, 1.42, 31.38], [-2.12, 5.7, 29.5], [-0.73, 1.42, 27.58], [-2.12, 5.7, 25.67], [-0.71, 1.42, 23.75], [-2.11, 0.08, 21.84], [-6.29, 1.42, 31.38], [-7.68, 5.7, 29.5], [-6.29, 1.42, 27.58], [-7.68, 5.7, 25.66], [-6.29, 1.42, 23.73], [-7.71, 0.08, 21.73], [-3.51, 4.27, 31.38], [-4.9, 2.84, 29.5], [-3.51, 4.27, 27.58], [-4.9, 2.85, 25.66], [-3.53, 4.28, 23.74], [-4.85, 2.78, 21.74], [-0.73, 4.27, 31.38], [-2.12, 2.84, 29.5], [-0.73, 4.27, 27.58], [-2.12, 2.85, 25.67], [-0.71, 4.28, 23.74], [-2.11, 2.77, 21.85], [-6.29, 4.27, 31.38], [-7.68, 2.84, 29.5], [-6.29, 4.27, 27.58], [-7.68, 2.85, 25.66], [-6.29, 4.28, 23.71], [-7.71, 2.78, 21.74]], "relaxed_positions_A": [[-4.16, 1.41, 7.02], [-2.08, 0.01, 8.23], [-2.08, 2.82, 8.22], [-8.34, 4.27, 9.24], [-2.08, 1.42, 10.62], [-4.17, 5.69, 11.75], [-4.17, 2.86, 11.75], [-2.08, 4.28, 12.95], [-4.17, 1.43, 14.15], [-2.09, -0.0, 15.38], [-2.09, 2.85, 15.38], [-8.33, 4.28, 16.51], [-2.09, 1.42, 17.75], [-4.21, 0.01, 18.89], [-4.21, 2.84, 18.89], [-2.09, 4.28, 19.82], [-8.33, 1.41, 7.02], [-6.25, 0.01, 8.23], [-6.25, 2.82, 8.22], [-4.16, 4.27, 9.24], [-6.25, 1.42, 10.62], [-8.34, 5.69, 11.75], [-0.0, 2.86, 11.75], [-6.26, 4.28, 12.95], [-8.34, 1.43, 14.15], [-6.26, 0.0, 15.34], [-6.26, 2.85, 15.34], [-4.19, 4.28, 16.52], [-6.26, 1.42, 17.77], [-8.32, 0.01, 18.89], [-8.32, 2.84, 18.89], [-6.27, 4.28, 20.13], [-3.5, 1.43, 31.38], [-4.89, 5.7, 29.51], [-3.5, 1.42, 27.59], [-4.89, 5.7, 25.69], [-3.52, 1.42, 23.78], [-4.84, 0.08, 21.75], [-0.72, 1.43, 31.38], [-2.11, 5.7, 29.51], [-0.72, 1.42, 27.59], [-2.11, 5.71, 25.69], [-0.69, 1.42, 23.78], [-2.11, 0.09, 21.85], [-6.28, 1.43, 31.38], [-7.67, 5.7, 29.51], [-6.28, 1.42, 27.59], [-7.66, 5.7, 25.69], [-6.28, 1.42, 23.77], [-7.71, 0.07, 21.74], [-3.5, 4.28, 31.38], [-4.89, 2.85, 29.51], [-3.5, 4.28, 27.59], [-4.89, 2.86, 25.69], [-3.51, 4.28, 23.76], [-4.84, 2.77, 21.75], [-0.72, 4.28, 31.38], [-2.11, 2.85, 29.51], [-0.72, 4.28, 27.59], [-2.11, 2.85, 25.69], [-0.7, 4.28, 23.76], [-2.11, 2.76, 21.85], [-6.28, 4.28, 31.38], [-7.67, 2.85, 29.51], [-6.28, 4.28, 27.59], [-7.66, 2.86, 25.69], [-6.28, 4.28, 23.73], [-7.71, 2.77, 21.74]], "largest_force_eV_per_A": 0.008}, "run_times": ["structure search with the learned potential PET-MAD and D3 (68 atoms): 95 s on 16 vCPUs (AMD EPYC).", "r²SCAN+rVV10 relaxation of a slab in our DFT code, 3 runs (32 to 68 atoms): 34 to 168 s each on 16 vCPUs (AMD EPYC).", "r²SCAN+rVV10 single point of a slab in our DFT code, 3 runs (32 to 68 atoms): 32 to 152 s each on 16 vCPUs (AMD EPYC)."]}